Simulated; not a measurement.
{"formula": "Cs2CaGeBr6", "space_group": "Fm-3m", "property": "orbital make-up of the electronic states", "method": {"name": "r²SCAN+rVV10, with Löwdin's projections of the states", "program": "our DFT code", "known_error": "In our tests on 61 crystals, our DFT code and VASP agreed within 0.05 eV on a centre and 1 point on a share nine times in ten, but another choice of orbitals often changes a share by 10 to 60% of itself, and typically moves a centre by 0.1 eV, or by 0.3 for an early metal's d and 0.7 for a metal's p."}, "notes": ["Our DFT code projects the states on free atoms' orbitals, made orthogonal by Löwdin's method, and our own script averages over energy, so counts and shares are approximate.", "A shell's centre is the mean energy of the middle 80% of its filled states, over all its element's atoms, and its marks are the means around their 10% and 90% points. Its count includes its share of the bonds, so a formally empty shell has one too.", "Energies are from the valence-band top, and states are counted down to −17 eV. A shell may have gaps between its marks, so its centre is a mean and needn't be a level. Weight in a distant band can pull a mark far out, and the centre too.", "The shares of the highest filled and the lowest empty state are means over any states that are degenerate with them. Those within 0.3 eV can differ, since a flatter band nearby can outweigh that state.", "The rest of the states lies in shells that aren't named, such as most elements' outer s, or in no orbital, as between the atoms. Most metals' empty p shells aren't projected on, so their neighbours' counts and shares take in part of that weight.", "The empty d shell of Ca is projected on for the shares, and not for the counts.", "The empty d shell of Cs isn't projected on, so the other atoms' shares take in part of that weight.", "The d shell of Ca is wide enough to take in part of the neighbours' states, so its weight in the filled states can be too high.", "These states are calculated without spin–orbit coupling, which would split Br 4p and Cs 5p.", "The remaining notes are on the crystal's structure and ground state.", "The gap of a halide in r²SCAN+rVV10 is typically 25 to 35% too narrow, by our tests."], "structure": {"cell": {"a": 11.189}, "sites": [["Cs", "8c", 0.25, 0.25, 0.25], ["Ca", "4a", 0, 0, 0], ["Ge", "4b", 0.5, 0.5, 0.5], ["Br", "24e", 0.2532, 0, 0]], "relaxed_in": "r²SCAN+rVV10", "starting_structure": "a calculated one from the Alexandria database"}, "values": {"filled_shells": {"Cs 5p": {"electrons_per_atom": 6.0, "centre_eV": -7.17, "lower_mark_eV": -7.2, "upper_mark_eV": -7.1}, "Ge 4s": {"electrons_per_atom": 2.0, "centre_eV": -5.71, "lower_mark_eV": -8.9, "upper_mark_eV": -0.1}, "Ge 4p": {"electrons_per_atom": 1.6, "centre_eV": null, "lower_mark_eV": null, "upper_mark_eV": -3.0}, "Br 4p": {"electrons_per_atom": 5.6, "centre_eV": -1.72, "lower_mark_eV": -3.2, "upper_mark_eV": -0.8}}, "shares_within_0.3_eV_of_the_valence_band_top_percent": {"Br 4p": 67, "Ge 4s": 25, "Ca 3d": 5, "the rest": 3}, "shares_within_0.3_eV_of_the_conduction_band_bottom_percent": {"Ge 4p": 60, "Br 4p": 9, "Ca 3d": 8, "the rest": 23}, "shares_of_the_highest_filled_state_percent": {"Br 4p": 71, "Ge 4s": 27, "the rest": 3}, "shares_of_the_lowest_empty_state_percent": {"Ge 4p": 61, "Ca 3d": 6, "Br 4p": 6, "the rest": 27}}, "ground_state": {"method": "r²SCAN+rVV10", "program": "our DFT code", "energy_above_hull_meV_per_atom": 28, "magnetic_order": "none"}, "notes_on_the_results": {"notes": ["Part of Ge 4p lies far down, among the s bands, which pull its lower mark down to −14.0 eV, and can pull its centre too, which comes out at −4.58 eV, so neither is given as a value.", "The highest energy at which Cs 5p holds most of the states is −7.10 eV, and the next band begins 3.30 eV above that."]}, "run_times": {"this_property": ["Our DFT code, r²SCAN+rVV10 single point with density of states, 2 runs (10 atoms, 4×4×4 k-mesh, 9×9×9 k-mesh for the density of states): 9 to 14 s each on 16 vCPUs (Intel Xeon).", "Of these, the runs added for the analysis of the shells (methods run: r²SCAN+rVV10) used 2.4 vCPU-minutes.", "Of these, the runs added for the analysis of the band edges (methods run: r²SCAN+rVV10) used 3.7 vCPU-minutes.", "A calculation may also rest on runs that weren't added for it."]}}